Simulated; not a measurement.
{"formula": "Rb2SrPa2O7", "space_group": "I4/mmm", "property": "relaxed structure and formation energy", "method": {"name": "r²SCAN", "program": "dft", "known_error": "On compounds of Pa to Cm in our tests, with or without rVV10, it missed over 50 measured formation enthalpies by 0.07 to 0.08 eV per atom and 147 volumes by 2.2% on average. Its competing phases and elements may have used any of our builds. Put on one zero, their energies agreed within 0.13 meV per atom in nine of ten, but about one magnetic run in fifty ended in another state."}, "notes": ["A learned potential took the relaxation's first steps, and DFT finished it. No distortion of lower symmetry was looked for, except any that an order of spins or orbitals brings, so the crystal may be unstable against one.", "The values with spin–orbit coupling rest on a further run, with no atom moved. All the others leave it out. With Pa to Cm we haven't tested the coupling's effect on the formation energy against measurement, and it can differ much between functionals and between programs.", "The hull is built from a list of measured and predicted phases of these elements, in the same method. Most of those were relaxed by a learned potential and then loosely by DFT, which in a few left the potential's cell as it was.", "In our tests the cohesive energies of Th to Cm missed by up to 1 eV per atom.", "A label such as O1 counts that element's sites, in the structure's order.", "The formation energy is relative to bcc Rb, fcc Sr (ferromagnetic in r²SCAN, unlike the real metal; the moments lower that metal by about 8 meV per Sr atom), tetragonal Pa and O₂ molecules.", "Our list of phases has no other structure of this formula, so none was compared.", "Few compounds of Pa have been made, so a missing competing phase is likelier than usual.", "Protactinium has no stable isotope, so this crystal is radioactive.", "Where empty 5f levels set the gap, that in r²SCAN can be far narrower than a hybrid functional's, and we haven't tested it against measurement.", "With spin–orbit coupling a gap in r²SCAN is usually too narrow, so it needn't be nearer the real one than the gap without."], "structure": {"cell": {"a": 4.384, "c": 22.938}, "sites": [["Rb", "4e", 0, 0, 0.1941], ["Sr", "2a", 0, 0, 0], ["Pa", "4e", 0, 0, 0.4052], ["O", "2b", 0, 0, 0.5], ["O", "4e", 0, 0, 0.3168], ["O", "8g", 0, 0.5, 0.0813]], "relaxed_in": "r²SCAN", "before_relaxation": {"source": "a calculated one from the Alexandria database", "space_group": "I4/mmm", "cell": {"a": 4.413, "c": 23.205}, "sites": [["Rb", "4e", 0, 0, 0.1946], ["Sr", "2a", 0, 0, 0], ["Pa", "4e", 0, 0, 0.4058], ["O", "2b", 0, 0, 0.5], ["O", "4e", 0, 0, 0.3178], ["O", "8g", 0, 0.5, 0.0814]]}}, "values": {"formation_energy_eV_per_atom": -3.266, "energy_above_hull_meV_per_atom": 33, "cohesive_energy_eV_per_atom": 6.26, "band_gap_eV": 3.56, "gap_is_direct": false, "least_direct_gap_eV": 3.6, "density_g_per_cm3": 6.27, "volume_Å3_per_atom": 18.37, "magnetic_order": "none", "formation_energy_with_spin_orbit_eV_per_atom": -3.284, "band_gap_with_spin_orbit_eV": 3.09, "least_direct_gap_with_spin_orbit_eV": 3.18, "dimensions_of_bonding": 3, "is_polar": false, "nearest_neighbours_Å": {"Pa–O": 2.03, "Rb–O": 2.82, "Sr–O": 2.88}, "neighbours": {"Rb": "9 O (1 at 2.82, 4 at 3.11 and 4 at 3.39 Å)", "Sr": "12 O (8 at 2.88 and 4 at 3.10 Å) [SrO₁₂ cuboctahedron]", "Pa": "6 O (1 at 2.03, 1 at 2.17 and 4 at 2.21 Å) [PaO₆ octahedron, angles 82 to 98°]", "O1": "2 Pa at 2.17 Å (180° apart) and 4 Sr at 3.10 Å", "O2": "1 Pa at 2.03 Å and 5 Rb (1 at 2.82 and 4 at 3.11 Å)", "O3": "2 Pa at 2.21 Å (164° apart), 2 Sr at 2.88 Å and 2 Rb at 3.39 Å"}, "shortest_distances_of_other_pairs_Å": {"Sr–Pa": 3.79, "Rb–Pa": 3.85}, "lowest_mixture_of_other_formulas": [{"formula": "RbPaO3", "space_group": "Pm-3m", "share_of_atoms": 0.625, "formation_energy_eV_per_atom": -3.357, "structure_is_from": "the Materials Project"}, {"formula": "Sr4Pa2O9", "space_group": "P2_1/c", "share_of_atoms": 0.208, "formation_energy_eV_per_atom": -3.536, "structure_is_by_analogy": true}, {"formula": "Rb3Sr2PaO6", "space_group": "C2/m", "share_of_atoms": 0.167, "formation_energy_eV_per_atom": -2.788, "structure_is_from": "Alexandria"}], "energy_above_that_mixture_meV_per_atom": 33}, "notes_on_the_results": {"notes": ["Through its 12 O, Sr shares faces with 4 Sr and 8 Pa, and corners with 4 Sr. Through its 6 O, Pa shares faces with 4 Sr, and corners with 5 Pa (Pa–O–Pa 164 to 180°). That count leaves out Rb.", "No moments survive from a start with parallel spins.", "The band gap is indirect, from a point near k = (0.06, 0.06, 1) to the zone-boundary point k = (0.5, 0.5, 0). The least direct gap lies at a point near k = (0.04, 0.04, 1). Here k is in the reciprocal axes of the conventional cell."]}, "run_times": {"relaxation_and_ground_state": ["The learned potential PET-MAD, first guess at the structure, which DFT may not use (12 atoms): 9 s on 4 vCPUs (AMD EPYC).", "r²SCAN single point, 3 runs (12 atoms): from 11 s (25 k-points) to 23 s (243 k-points) on 4 vCPUs (Intel Xeon), summing to 48 s.", "r²SCAN relaxation (12 atoms, 49 k-points, 6 steps): 11 s on 4 vCPUs (Intel Xeon).", "r²SCAN single point with band energies, 4 runs (12 atoms, 49 k-points): from 9 s (bands at 12 k-points) to 26 s (bands at 48 k-points) on 4 vCPUs (Intel Xeon), summing to 65 s.", "r²SCAN+SOC single point with band energies, 2 runs (12 atoms, 25 k-points): 12 s (with a search for the band edges over many further k-points) and 13 s (bands at 11 k-points) on 16 vCPUs (Intel Xeon).", "Together these used 16 vCPU-minutes."]}}